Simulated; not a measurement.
{"film": "amorphous InGaZnO₄", "defect": "an oxygen vacancy", "method": "Plane-wave PAW DFT in VASP 6.6.1, with the potentials In_d, Ga_d_GW, Zn, O and H, at 450 eV, in a periodic amorphous cell of about 72 metal atoms, made self-consistent at the one k-point (¼, ¼, ¼). Each run begins with a rough one in PBEsol, which in a charged cell gives a BRMIX warning, as it starts from neutral atoms. Every run is a single point at a structure that r²SCAN relaxed in our DFT code, in a cell that a learned potential had quenched. A defect's structure is a minimum from a search about one site. It needn't be the lowest there, nor its charge the stable one. The cell has one defect for about 100 O, and a uniform background cancels any charge. Its O are matched to the perfect film's by the least movement, which also names any vacant site, and a distance from the defect is from the nearest of that site and its H. r²SCAN and LAK are meta-GGAs, and HSE06 is a screened hybrid. A hyperfine coupling, as ESR or ENDOR sees it, is between the cell's one unpaired electron and a nucleus, with the atoms at rest, scalar relativity and no spin–orbit coupling. It has an isotropic (Fermi contact) part and a dipolar one, and its principal values include both. The core's polarisation is included for O, and left out for the metals. The nuclear g-factors are 5.586 for ¹H, −0.758 for ¹⁷O, 1.231 for ¹¹⁵In, 1.344 for ⁶⁹Ga and 0.350 for ⁶⁷Zn, from PySCF's table. An atom's spin is that within its own sphere, so the atoms' spins add up to less than one, and H's small sphere holds only about 37% of a neutral H atom's. The spread is the share of the atoms over which the spin lies, by the participation ratio of their spins' sizes. The pattern's standard deviation is that in field of all the ESR lines together, resolved splittings included, from the couplings of all the cell's In, Ga and H, taken as those isotopes, over all directions, at a g of 2 and in a much greater field. It isn't one line's width, and where one nucleus gives most of it, ESR may see separate lines. In, Ga and Zn count as bonded to O within 2.65, 2.35 and 2.5 Å, and to H within 2.45, 2.2 and 2.25, and H to O within 1.3.", "film's_making": "The film is modelled by 8 cubic, periodic and stoichiometric cells of 168 atoms, with no surface and no hydrogen of their own. A learned potential cooled each from a melt, at 10 K/ps from 1,900 to 700 K, at no pressure. r²SCAN relaxed the cells to zero pressure, though a cube keeps a shear stress of about 1 GPa, and aged them: it put a vacancy (neutral, and +2) or a proton at each O, or a hydride beside each metal atom, relaxed, undid that and relaxed again, and kept any form that was over 0.04 eV lower with no O–O or metal–metal bond. A wider search can still find lower ones. A sputtered or ALD film isn't made so, and its structure may differ.", "known_errors": "Such a form is almost never the stable one, and many sites have none. Of about 2,100, 99% lay over the mean of the two neighbouring charges in HSE06, and a neutral H atom by 1.7 to 3.2 eV. In eight small radicals in r²SCAN, each element's largest principal values were on average within 3% of those of PySCF with all electrons. In another, whose spin lies in a p orbital of O, r²SCAN's isotropic part there was 50% too large, and HSE06's 4%. At a Zn with spin in its d shell, the core's term that is left out can exceed the isotropic coupling. In six defects' cells in r²SCAN, four k-points moved the largest isotropic coupling by at most 3%, though in three the gap closed, so a larger cell, which wasn't tried, might not hold the electron so. LAK's and HSE06's values are at r²SCAN's structure, and would differ at their own. No second code has repeated a film.", "lab_check": "Against the largest principal values at ten nuclei, of interstitial Zn in ZnSe, H in CaF₂, muonium in MgO and the radicals ZnH, GaO and InO, HSE06's median miss was 5%, with eight within 30%, which passes our bars of 15% and three quarters. r²SCAN's was 5%, and LAK's 6%. But the only Ga and In among them, in GaO and InO, were 46 and 68% too small in HSE06, 30 and 44% in r²SCAN, and 10 and 12% in LAK. We found no measured coupling of a vacancy, or in a film.", "series": "Hyperfine couplings: oxygen vacancies in amorphous InGaZnO₄", "cell": {"name": "cell 6, site 119", "atoms_with_no_defect": "In24 Ga24 Zn24 O96", "side_Å": 12.75, "film's_density_g/cm³": 5.84}, "charge": "+1", "metals_about_the_vacant_site_in_the_perfect_film": "In3Zn", "atoms_within_4_Å_of_the_defect_or_described_below,_by_their_numbers_in_this_cell,_xyz_in_Å": "the vacant site: 0.00 0.00 0.00; Zn 52: 0.15 -0.22 1.73; In 14: -1.67 1.37 -0.17; In 3: -0.29 -1.62 -1.70; O 166: -1.42 0.15 -2.07; In 1: 1.77 1.79 -0.20; O 142: 1.76 0.92 1.68; O 147: -0.04 2.39 -1.06; O 102: -1.60 -2.47 -0.09; O 74: 0.80 -2.05 1.97; O 127: 2.14 0.64 -1.95; Zn 68: 0.28 1.19 -2.75; O 105: 1.34 -2.61 -1.02; Ga 25: 2.11 -2.39 0.65; O 91: -1.56 2.46 1.62; O 126: -3.35 0.15 -0.36; O 87: 3.24 -1.00 0.55; O 106: -0.84 0.05 3.36; Zn 61: -0.92 -3.01 1.68; O 84: 0.44 -0.69 -3.61; Ga 29: -3.19 -0.49 -2.33; Ga 38: -1.25 1.83 3.32; In 23: 0.14 4.56 -1.08", "electrons": "one more than O²⁻, OH⁻, H⁻ and H₂ need", "spin's_spread": {"r²SCAN": 0.069, "LAK": 0.065, "HSE06": 0.059}, "atom_with_the_most_spin_in_its_sphere": {"r²SCAN": "Zn 52", "LAK": "Zn 52", "HSE06": "Zn 52"}, "nuclei,_which_are_any_H_and_the_atoms_with_the_most_spin_or_contact_density": [{"nucleus": "⁶⁷Zn of atom 52", "neighbours": "O at 1.92, 1.96 and 1.97 Å; nearest metal Ga at 2.94 Å", "from_the_defect_Å": 1.75, "in_the_perfect_film": "O at 1.90, 1.91, 1.96 and 2.01 Å; nearest metal Ga at 2.93 Å", "moved_from_there_Å": 0.19, "spin_in_s,_p_and_d": {"r²SCAN": "0.068 0.058 0.001", "LAK": "0.071 0.062 -0.001", "HSE06": "0.069 0.057 0.002"}, "isotropic_coupling_MHz": {"r²SCAN": 310, "LAK": 315, "HSE06": 305}, "principal_values_MHz": {"r²SCAN": [300, 300, 331], "LAK": [303, 304, 337], "HSE06": [294, 295, 325]}}, {"nucleus": "¹¹⁵In of atom 14", "neighbours": "O at 2.08, 2.10, 2.13, 2.23 and 2.27 Å; nearest metal Ga at 3.04 Å", "from_the_defect_Å": 2.17, "in_the_perfect_film": "O at 2.09, 2.12, 2.13, 2.16, 2.23 and 2.34 Å; nearest metal Ga at 3.05 Å", "moved_from_there_Å": 0.15, "spin_in_s,_p_and_d": {"r²SCAN": "0.022 0.029 0.015", "LAK": "0.020 0.031 0.014", "HSE06": "0.028 0.031 0.015"}, "isotropic_coupling_MHz": {"r²SCAN": 647, "LAK": 574, "HSE06": 754}, "principal_values_MHz": {"r²SCAN": [603, 610, 729], "LAK": [526, 532, 662], "HSE06": [706, 712, 844]}}, {"nucleus": "¹⁷O of atom 91", "neighbours_(and_how_many_O_each_metal_has)": "Ga at 1.84 Å (4 O), Zn at 2.06 Å (5 O), In at 2.10 Å (5 O)", "from_the_defect_Å": 3.33, "in_the_perfect_film": "Ga at 1.84 Å (4 O), Zn at 2.06 Å (5 O), In at 2.12 Å (6 O)", "moved_from_there_Å": 0.11, "spin_in_s,_p_and_d": {"r²SCAN": "0.004 0.050 0.000", "LAK": "0.004 0.051 0.000", "HSE06": "0.004 0.048 0.000"}, "isotropic_coupling_MHz": {"r²SCAN": -32.5, "LAK": -33.8, "HSE06": -34.1}, "principal_values_MHz": {"r²SCAN": [-22.6, -22.7, -52.2], "LAK": [-24.2, -24.4, -52.7], "HSE06": [-24.1, -24.3, -53.8]}}, {"nucleus": "¹⁷O of atom 142", "neighbours_(and_how_many_O_each_metal_has)": "Zn at 1.97 Å (3 O), Ga at 1.98 Å (5 O), Ga at 2.02 Å (5 O), In at 2.07 Å (5 O)", "from_the_defect_Å": 2.6, "in_the_perfect_film": "Ga at 1.92 Å (5 O), Ga at 1.95 Å (5 O), Zn at 2.01 Å (4 O), In at 2.08 Å (6 O)", "moved_from_there_Å": 0.14, "spin_in_s,_p_and_d": {"r²SCAN": "0.005 0.039 0.000", "LAK": "0.005 0.042 0.000", "HSE06": "0.006 0.036 0.000"}, "isotropic_coupling_MHz": {"r²SCAN": -48.2, "LAK": -50.3, "HSE06": -49.9}, "principal_values_MHz": {"r²SCAN": [-40.3, -40.4, -63.9], "LAK": [-42.4, -42.6, -65.9], "HSE06": [-42.2, -42.3, -65.2]}}, {"nucleus": "¹¹⁵In of atom 3", "neighbours": "O at 2.03, 2.10, 2.13, 2.24 and 2.25 Å; nearest metal Ga at 3.04 Å", "from_the_defect_Å": 2.37, "in_the_perfect_film": "O at 2.07, 2.16, 2.16, 2.23, 2.27 and 2.28 Å; nearest metal Zn at 3.02 Å", "moved_from_there_Å": 0.21, "spin_in_s,_p_and_d": {"r²SCAN": "0.004 0.003 0.003", "LAK": "0.002 0.001 0.003", "HSE06": "0.004 0.003 0.003"}, "isotropic_coupling_MHz": {"r²SCAN": 120, "LAK": 69, "HSE06": 119}, "principal_values_MHz": {"r²SCAN": [113, 114, 131], "LAK": [62, 64, 81], "HSE06": [111, 113, 132]}}, {"nucleus": "¹¹⁵In of atom 23", "neighbours": "O at 2.05, 2.10, 2.13, 2.18 and 2.28 Å; nearest metal Zn at 3.01 Å", "from_the_defect_Å": 4.69, "in_the_perfect_film": "O at 2.05, 2.11, 2.12, 2.14 and 2.27 Å; nearest metal Zn at 3.02 Å", "moved_from_there_Å": 0.04, "spin_in_s,_p_and_d": {"r²SCAN": "0.002 0.001 0.001", "LAK": "0.002 0.001 0.001", "HSE06": "0.002 0.001 0.001"}, "isotropic_coupling_MHz": {"r²SCAN": 67.5, "LAK": 51.2, "HSE06": 58.8}, "principal_values_MHz": {"r²SCAN": [65.7, 66.1, 70.7], "LAK": [49.4, 49.7, 54.5], "HSE06": [56.9, 57.2, 62.3]}}], "ESR_pattern's_standard_deviation_mT": {"whole": {"r²SCAN": 68.5, "LAK": 60.1, "HSE06": 79.0}, "without_the_nucleus_that_adds_most": {"r²SCAN": 15.9, "LAK": 10.4, "HSE06": 14.7}}, "run_times": ["r²SCAN single point with spin, and hyperfine couplings, in VASP (167 atoms): 2,488 s on 16 vCPUs (AMD EPYC).", "LAK single point with spin, and hyperfine couplings, in VASP (167 atoms): 2,119 s on 16 vCPUs (AMD EPYC).", "HSE06 single point with spin, and hyperfine couplings, in VASP (167 atoms): 3,581 s on 32 vCPUs (AMD EPYC)."]}